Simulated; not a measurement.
{"formula": "TiPd8Al2", "space_group": "Immm", "property": "relaxed structure and formation energy", "method": {"name": "r²SCAN", "program": "dft", "known_error": "On alloys and other crystals with few anions or none in our tests, it missed measured formation enthalpies by 0.05 eV per atom and volumes by 1.5% on average. Its competing phases and elements may have used any of our builds. Put on one zero, their energies agreed within 0.13 meV per atom in nine of ten, but about one magnetic run in fifty ended in another state."}, "notes": ["A learned potential took the relaxation's first steps, and DFT finished it. No distortion of lower symmetry was looked for, except any that an order of spins or orbitals brings, so the crystal may be unstable against one.", "The hull is built from a list of measured and predicted phases of these elements, in the same method. Most of those were relaxed by a learned potential and then loosely by DFT, which in a few left the potential's cell as it was.", "In our tests the cohesive energies of 22 transition metals missed by 0.4 eV per atom on average, and a compound carries its elements' errors in proportion.", "The states at the Fermi level are averaged over about 0.1 eV.", "A label such as Pd1 counts that element's sites, in the structure's order.", "The formation energy is relative to ω-Ti (lower in r²SCAN than its usual form), fcc Pd (ferromagnetic in r²SCAN, unlike the real metal; the moments lower that metal by about 10 meV per Pd atom) and fcc Al.", "Our list of phases has no other structure of this formula, so none was compared."], "structure": {"cell": {"a": 3.992, "b": 6.875, "c": 11.993}, "sites": [["Ti", "2a", 0, 0, 0], ["Pd", "4h", 0, 0.1984, 0.5], ["Pd", "4j", 0.5, 0, 0.1446], ["Pd", "8l", 0, 0.2785, 0.163], ["Al", "4i", 0, 0, 0.3116]], "relaxed_in": "r²SCAN", "before_relaxation": {"source": "a calculated one from the Alexandria database", "space_group": "Immm", "cell": {"a": 4.02, "b": 6.946, "c": 12.117}, "sites": [["Ti", "2a", 0, 0, 0], ["Pd", "4h", 0, 0.1984, 0.5], ["Pd", "4j", 0.5, 0, 0.1445], ["Pd", "8l", 0, 0.2788, 0.163], ["Al", "4i", 0, 0, 0.3115]]}}, "values": {"formation_energy_eV_per_atom": -0.663, "energy_above_hull_meV_per_atom": 44, "cohesive_energy_eV_per_atom": 4.72, "band_gap_eV": 0.0, "states_at_fermi_level_per_eV_per_atom": 0.42, "unenhanced_sommerfeld_coefficient_mJ_per_K2_per_mol_of_atoms": 0.98, "density_g_per_cm3": 9.62, "volume_Å3_per_atom": 14.96, "magnetic_order": "none", "dimensions_of_bonding": 3, "is_polar": false, "nearest_neighbours_Å": {"Pd–Al": 2.53, "Ti–Pd": 2.64}, "neighbours": {"Ti": "12 Pd (4 at 2.64, 4 at 2.74 and 4 at 2.88 Å) [cuboctahedron]", "Pd1": "2 Al at 2.64 Å, 7 Pd (2 at 2.70, 1 at 2.73 and 4 at 2.80 Å) and 2 Ti at 2.88 Å", "Pd2": "2 Ti at 2.64 Å, 8 Pd (2 at 2.70, 2 at 2.76 and 4 at 2.77 Å) and 2 Al at 2.83 Å [cuboctahedron]", "Pd3": "3 Al (2 at 2.53 and 1 at 2.62 Å), 1 Ti at 2.74 Å and 8 Pd at 2.76 to 3.04 Å", "Al": "10 Pd at 2.53 to 2.83 Å"}, "shortest_distances_of_other_pairs_Å": {"Ti–Al": 3.74, "Ti–Ti": 3.99, "Al–Al": 3.99}, "lowest_mixture_of_other_formulas": [{"formula": "TiPd6Al", "space_group": "P4/mmm", "share_of_atoms": 0.727, "formation_energy_eV_per_atom": -0.662, "structure_is_by_analogy": true}, {"formula": "Pd2Al", "space_group": "Pnma", "share_of_atoms": 0.273, "formation_energy_eV_per_atom": -0.828, "structure_is_from": "the Materials Project"}], "energy_above_that_mixture_meV_per_atom": 44}, "notes_on_the_results": {"notes": ["No lower state came from starting with parallel or opposed spins."]}, "run_times": {"relaxation_and_ground_state": ["The learned potential PET-MAD, first guess at the structure, which DFT may not use (11 atoms): 25 s on 4 vCPUs (AMD EPYC).", "r²SCAN single point, 10 runs (11 atoms): from 11 s (72 k-points, spin-polarised) to 43 s (540 k-points) on 4 vCPUs, summing to 4.2 min.", "r²SCAN single point, 4 runs (22 atoms, spin-polarised, light settings): from 15 s (162 k-points) to 50 s (150 k-points) on 16 vCPUs, summing to 2.2 min.", "r²SCAN relaxation, 2 runs (11 atoms, 5 steps): 11 s (240 k-points) and 31 s (540 k-points) on 16 vCPUs (Intel Xeon).", "r²SCAN single point with band energies (11 atoms, 300 k-points, bands at 233 k-points): 17 s on 16 vCPUs (Intel Xeon).", "Together these used 70 vCPU-minutes."]}}